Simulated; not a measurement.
{"formula": "Zn2GeSiP4", "space_group": "I-4", "property": "second-order optical susceptibility", "method": {"name": "r²SCAN perturbation theory to third order, for the electrons at low frequency with the ions held", "program": "The DFT code, with our own scripts for the figures over directions", "known_error": "In our tests on CdTe, ZnGeP₂, GaAs and ZnO, whose gaps in r²SCAN are under 1.5 eV, the largest entries were 1.2, 1.2, 1.35 and 3.2 times those measured with infrared light (ZnO's by Zu et al., arXiv:2304.14532), and a smaller entry was far rougher."}, "notes": ["The response has local fields but no excitons, and keeps r²SCAN's own gap, which is about 1.5 eV on its k-mesh, though a mesh can miss the band edges.", "d is half of χ⁽²⁾, in Voigt's notation with x, y and z along a, b and c. Symmetry, and Kleinman's at low frequency, gives the entries that aren't listed, and all change sign in the inverted crystal.", "A powder's d is Kurtz and Perry's root mean square over orientations, which ignores phase matching. The largest d is a size, without its sign.", "The remaining notes are on the crystal's structure and ground state.", "The gap in r²SCAN is typically 20 to 30% too narrow, by our tests."], "values": {"powder_d_pm_per_V": 57.0, "largest_d_with_pump_and_harmonic_polarised_alike_pm_per_V": 77.9, "light_polarised_for_that_d": "at θ = 55° from z and φ = −42° from x", "d_pm_per_V": {"d14": 67.1, "d31": -7.13}, "refractive_indices_for_light_polarised": {"across c": 3.156, "along c": 3.188}, "miller_ratio_pm_per_V": 0.077}, "structure": {"cell": {"a": 5.412, "c": 10.595}, "sites": [["Zn", "2a", 0, 0, 0], ["Zn", "2c", 0, 0.5, 0.25], ["Ge", "2b", 0, 0, 0.5], ["Si", "2d", 0, 0.5, 0.75], ["P", "8g", 0.2395, 0.2562, 0.6277]], "relaxed_in": "r²SCAN", "starting_structure": "a calculated one from the Open Quantum Materials Database"}, "ground_state": {"method": "r²SCAN", "program": "dft", "energy_above_hull_meV_per_atom": 0, "magnetic_order": "none"}, "notes_on_the_results": {"notes": ["Miller's ratio is the powder's d over the cube of the mean linear susceptibility. The run bounds its own numerical error at 1.05 pm/V in an entry of d."]}, "run_times": {"this_property": ["r²SCAN DFPT Raman tensors and χ⁽²⁾ with their ground state (8 atoms, 5×5×5 k-mesh, 640-point k-mesh for the field's response in a reduced basis): 32 min on 16 vCPUs (Intel Xeon)."]}}